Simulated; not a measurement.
{"formula": "Ca2MgAg3Zn4", "space_group": "P-4m2", "property": "Bader charges", "method": {"name": "r²SCAN, with Bader's analysis of the density", "program": "our DFT code", "known_error": "In our tests on over 100 crystals, our DFT code's and VASP's mean charges of an element differed by 0.01 e in the median, and by about 0.3 e at most, in perchlorates, where our DFT code's match a calculation with all the electrons."}, "notes": ["Sites are numbered by element in the order of the structure's list, and are given only where an element's atoms differ by 0.05 e or more.", "A Bader charge is not an oxidation state: in a salt it's usually smaller, and in an alloy it also counts how the atoms share the space.", "Our own script averages the atoms' charges, and gives any maximum of the density on a bond between two like atoms of a non-metal or metalloid to those atoms.", "Electrons between the atoms, as in an electride, count as an atom's unless the density has a maximum there."], "values": {"mean_charges_e": {"Ca": 1.41, "Mg": 1.44, "Ag": -0.92, "Zn": -0.37}, "charges_of_unlike_sites_e": {"Ag1": -1.04, "Ag2": -0.86, "Zn1": 0.05, "Zn2": 0.06, "Zn3": -0.8}, "mean_basin_volumes_Å3": {"Ca": 15.0, "Mg": 7.7, "Ag": 26.8, "Zn": 21.6}}, "structure": {"cell": {"a": 4.132, "c": 11.965}, "sites": [["Ca", "2g", 0, 0.5, 0.2556], ["Mg", "1a", 0, 0, 0], ["Ag", "1b", 0.5, 0.5, 0], ["Ag", "2g", 0, 0.5, 0.6373], ["Zn", "1c", 0.5, 0.5, 0.5], ["Zn", "1d", 0, 0, 0.5], ["Zn", "2g", 0, 0.5, 0.8519]], "relaxed_in": "r²SCAN", "starting_structure": "a calculated one from the Alexandria database"}, "ground_state": {"method": "r²SCAN", "program": "our DFT code", "energy_above_hull_meV_per_atom": 70, "magnetic_order": "none"}, "run_times": {"this_property": ["Our DFT code, r²SCAN single point with Bader charges (10 atoms, 432 k-points): 31 s on 4 vCPUs (AMD EPYC)."]}}